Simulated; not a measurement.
{"formula": "RbNa3Ca4Cl12", "space_group": "Im-3", "property": "orbital make-up of the electronic states", "method": {"name": "r²SCAN+rVV10, with Löwdin's projections of the states", "program": "our DFT code", "known_error": "In our tests on 61 crystals, our DFT code and VASP agreed within 0.05 eV on a centre and 1 point on a share nine times in ten, but another choice of orbitals often changes a share by 10 to 60% of itself, and typically moves a centre by 0.1 eV, or by 0.3 for an early metal's d and 0.7 for a metal's p."}, "notes": ["Our DFT code projects the states on free atoms' orbitals, made orthogonal by Löwdin's method, and our own script averages over energy, so counts and shares are approximate.", "A shell's centre is the mean energy of the middle 80% of its filled states, over all its element's atoms, and its marks are the means around their 10% and 90% points. Its count includes its share of the bonds, so a formally empty shell has one too.", "Energies are from the valence-band top, and states are counted down to −17 eV. A shell may have gaps between its marks, so its centre is a mean and needn't be a level. Weight in a distant band can pull a mark far out, and the centre too.", "The shares of the highest filled and the lowest empty state are means over any states that are degenerate with them. Those within 0.3 eV can differ, since a flatter band nearby can outweigh that state.", "The empty d shell of Ca is projected on for the shares, and not for the counts.", "The d shell of Ca is wide enough to take in part of the neighbours' states, so its weight in the filled states can be too high.", "These states are calculated without spin–orbit coupling, which would split Rb 4p.", "The remaining notes are on the crystal's structure and ground state.", "The gap of a halide in r²SCAN+rVV10 is typically 25 to 35% too narrow, by our tests."], "caution": "Some of these results are doubtful; see the notes after them.", "values": {"filled_shells": {"Rb 4p": {"electrons_per_atom": 6.0, "centre_eV": -8.28, "lower_mark_eV": -8.3, "upper_mark_eV": -8.3}, "Cl 3p": {"electrons_per_atom": 5.8, "centre_eV": -0.89, "lower_mark_eV": -1.8, "upper_mark_eV": -0.1}}, "shares_within_0.3_eV_of_the_valence_band_top_percent": {"Cl 3p": 98, "Ca 3d": 1, "the rest": 1}, "shares_within_0.3_eV_of_the_conduction_band_bottom_percent": {"Cl 3p": 2, "Ca 3d": 1, "the rest": 97}, "shares_of_the_highest_filled_state_percent": {"Cl 3p": 100}, "shares_of_the_lowest_empty_state_percent": {"the rest": 100}}, "structure": {"cell": {"a": 10.226}, "sites": [["Rb", "2a", 0, 0, 0], ["Na", "6b", 0, 0.5, 0.5], ["Ca", "8c", 0.25, 0.25, 0.25], ["Cl", "24g", 0, 0.1818, 0.3045]], "relaxed_in": "r²SCAN+rVV10", "starting_structure": "a calculated one from the Alexandria database"}, "ground_state": {"method": "r²SCAN+rVV10", "program": "our DFT code", "energy_above_hull_meV_per_atom": 24, "magnetic_order": "none"}, "notes_on_the_results": {"notes": ["The highest energy at which Rb 4p holds most of the states is −8.25 eV, and the next band begins 6.05 eV above that.", "The rest of the states lies in shells that aren't named, such as most elements' outer s, or in no orbital, as between the atoms. At the conduction-band bottom it is so large that the named shells are a poor description. Most metals' empty p shells aren't projected on, so their neighbours' counts and shares take in part of that weight."]}, "run_times": {"this_property": ["Our DFT code, r²SCAN+rVV10 single point with density of states, 2 runs (20 atoms, 4×4×4 k-mesh, 8×8×8 k-mesh for the density of states): 25 to 27 s each on 16 vCPUs (Intel Xeon).", "Of these, the runs added for the analysis of the shells (methods run: r²SCAN+rVV10) used 6.7 vCPU-minutes.", "Of these, the runs added for the analysis of the band edges (methods run: r²SCAN+rVV10) used 7.2 vCPU-minutes.", "A calculation may also rest on runs that weren't added for it."]}}